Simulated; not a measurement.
{"series": "Pt(CH3)(CO)2* → Pt(CO)2* + CH3*, on the clean faces of conductors", "what_changes": "the face", "about": "These values are gathered from the members' own records, and the series may have further members that aren't given here. A pair of members is compared in the methods that have both. The methods disagree on it if two put it in opposite orders, each by more than any stated margin, and it's otherwise too close to tell if one is within that margin. Signs are counted likewise. A percentage is null where the mean size is within the margin. Agreement between methods doesn't show that they're right.", "quantities": [{"quantity": "the reaction's energy, in eV", "methods_and_checks": ["Plane-wave PAW DFT. rev-vdW-DF2 made the structures and vibrations, from starts that learned potentials proposed, and r²SCAN+rVV10, optB88-vdW and RPBE are single points on those structures. optB88-vdW is close kin to rev-vdW-DF2, so their agreement shows little, and RPBE has no dispersion, so it binds large fragments too weakly. A star marks what is adsorbed. Each fragment is alone in its cell on a clean face, where a film that grows is crowded and rough. Energies are electronic, with no zero-point energy unless they say so. Against 9 binding energies of H, O and small molecules on Ru, Rh and Ir, derived from measurements, the mean absolute error was 0.33 eV (29% of the mean size) in rev-vdW-DF2, 0.49 (43%) in r²SCAN+rVV10, 0.33 (29%) in optB88-vdW and 0.29 (25%) in RPBE. In rev-vdW-DF2, all of them were too strong. RPBE's error is mostly that of NH₃ and two alkanes, which it binds too weakly or not at all. In rev-vdW-DF2, 7 differences between them of over 0.2 eV (0.61 on average) were 25% off, and 100% had the right sign. So rev-vdW-DF2 missed our pass mark (0.2 eV and 25%, with differences under 50% off and 85% right in sign). Trends between faces are barely tested. No measured case had a halogen, a precursor or a large ligand, or was on Mo or a compound. In all 26 whole reactions that were checked against tabulated enthalpies (of metal halides, carbonyls and RuO₄), all four methods put the way from the gaseous precursor to the film too far uphill, by a mean 1.6 to 1.9 eV a molecule (47% to 57% of the mean size). Their spread doesn't show this error, and how it's shared among the steps is unknown."], "members": [{"member": "Pt(111)", "note": "Pt(CH3)(CO)2* has a ligand that touches its Pt only by another atom than the usual C, which is 2.75 Å away.", "rev-vdW-DF2": -0.15, "r²SCAN+rVV10": -0.09, "optB88-vdW": -0.22, "RPBE": -0.39}, {"member": "PtSi(011)", "rev-vdW-DF2": -1.66, "r²SCAN+rVV10": -1.92, "optB88-vdW": -1.59, "RPBE": -1.69}], "agreement": {"margin": 0.05, "all methods but RPBE": {"on_each_member's_sign": {"agree": 2, "disagree": 0}, "on_each_pair's_order": {"agree": 1, "disagree": 0}}, "all methods": {"on_each_member's_sign": {"agree": 2, "disagree": 0}, "on_each_pair's_order": {"agree": 1, "disagree": 0}}, "r²SCAN+rVV10 against rev-vdW-DF2": {"on_each_member's_sign": {"agree": 2, "disagree": 0}, "on_each_pair's_order": {"agree": 1, "disagree": 0}, "mean_difference": -0.1, "mean_absolute_difference_as_percent_of_the_mean_size": 17.7, "mean_absolute_difference_in_changes_between_members_as_percent_of_their_mean_size": 21.2}, "optB88-vdW against rev-vdW-DF2": {"on_each_member's_sign": {"agree": 2, "disagree": 0}, "on_each_pair's_order": {"agree": 1, "disagree": 0}, "mean_difference": 0.0, "mean_absolute_difference_as_percent_of_the_mean_size": 7.7, "mean_absolute_difference_in_changes_between_members_as_percent_of_their_mean_size": 9.3}, "RPBE against rev-vdW-DF2": {"on_each_member's_sign": {"agree": 2, "disagree": 0}, "on_each_pair's_order": {"agree": 1, "disagree": 0}, "mean_difference": -0.135, "mean_absolute_difference_as_percent_of_the_mean_size": 14.9, "mean_absolute_difference_in_changes_between_members_as_percent_of_their_mean_size": 13.9}}}, {"quantity": "the barrier, as the rise from the reactants to the highest of them, the top and the products, in eV", "methods_and_checks": ["Plane-wave PAW DFT. rev-vdW-DF2 made the structures and vibrations, from starts that learned potentials proposed, and r²SCAN+rVV10, optB88-vdW and RPBE are single points on those structures. optB88-vdW is close kin to rev-vdW-DF2, so their agreement shows little, and RPBE has no dispersion, so it binds large fragments too weakly. A star marks what is adsorbed. Each fragment is alone in its cell on a clean face, where a film that grows is crowded and rough. Energies are electronic, with no zero-point energy unless they say so. Against 15 barriers of small molecules on Ru, Rh, Ir and NiAl, derived from measurements (three are those of functionals that match molecular beams, one of them RPBE), the mean absolute error was 0.41 eV (46% of the mean size) in rev-vdW-DF2, 0.50 (55%) in r²SCAN+rVV10, 0.35 (39%) in optB88-vdW and 0.16 (18%) in RPBE. On average rev-vdW-DF2 put the 7 from the gas 0.56 eV (77%) too low, the 5 splittings on the surface 0.29 eV (31%) too low and the 3 recombinations 0.28 eV (22%) too high. In rev-vdW-DF2, 29 differences between them of over 0.2 eV (0.87 on average) were 58% off, and 86% had the right sign. So rev-vdW-DF2 missed our pass mark (0.2 eV and 25%, with differences under 50% off and 85% right in sign). RPBE met it. Trends between faces are barely tested. No measured case had a halogen, a precursor or a large ligand, or was on Mo or a silicide. In all 26 whole reactions that were checked against tabulated enthalpies (of metal halides, carbonyls and RuO₄), all four methods put the way from the gaseous precursor to the film too far uphill, by a mean 1.6 to 1.9 eV a molecule (47% to 57% of the mean size). Their spread doesn't show this error, and how it's shared among the steps is unknown."], "members": [{"member": "Pt(111)", "note": "The Pt–C distance is already 2.54 Å in the minimum before this saddle, which is past what counts as a bond. Pt(CH3)(CO)2* has a ligand that touches its Pt only by another atom than the usual C, which is 2.75 Å away. ", "r²SCAN+rVV10": 0.53, "optB88-vdW": 0.43, "RPBE": 0.42}, {"member": "PtSi(011)", "rev-vdW-DF2": 0.11, "r²SCAN+rVV10": 0.06, "optB88-vdW": 0.16, "RPBE": 0.19}]}]}